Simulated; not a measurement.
{"formula": "LaAs3S6", "space_group": "P2_1/m", "property": "spin–orbit splittings at the band edges", "method": {"name": "r²SCAN with spin–orbit coupling", "program": "dft", "known_error": "In our tests on 11 semiconductors with no atom heavier than tellurium, r²SCAN's split-off energies were typically 5% under the measured ones (in Carrier and Wei, arXiv:cond-mat/0403409), while its gaps are usually too narrow, and its spin splittings have had only one test against measurement (Sakano et al., arXiv:1205.3005)."}, "notes": ["The bands, and so the gap, were made self-consistent with spin–orbit coupling, with no atom moved.", "The crystal has an inversion, which with time reversal keeps every level twofold, so no band's spins are split.", "Coordinates of k are in the reciprocal axes of the conventional cell."], "caution": "The crystal's structure or ground state is in some doubt; see the notes after the results.", "values": {"r²SCAN_gap_without_the_coupling_eV": 0.93, "r²SCAN_gap_with_the_coupling_eV": 0.93, "valence_top_at": "near k = (0.29, 0, 0.37)", "conduction_bottom_at": "zone-boundary point k = (0.5, 0, 0)", "valence_spin_splitting_meV": 0, "valence_spin_splitting_coefficient_α_eV_Å": 0, "conduction_spin_splitting_meV": 0, "conduction_spin_splitting_coefficient_α_eV_Å": 0}, "structure": {"cell": {"a": 11.484, "b": 3.702, "c": 11.493, "beta": 107.48}, "sites": [["La", "2e", 0.1899, 0.25, 0.037], ["As", "2e", 0.3384, 0.25, 0.4563], ["As", "2e", 0.6128, 0.25, 0.1423], ["As", "2e", 0.9381, 0.25, 0.6994], ["S", "2e", 0.1354, 0.25, 0.4564], ["S", "2e", 0.2494, 0.25, 0.7958], ["S", "2e", 0.597, 0.25, 0.4084], ["S", "2e", 0.6069, 0.25, 0.9422], ["S", "2e", 0.764, 0.25, 0.751], ["S", "2e", 0.9744, 0.25, 0.1248]], "relaxed_in": "r²SCAN+rVV10", "starting_structure": "a calculated one from the Open Quantum Materials Database"}, "ground_state": {"method": "r²SCAN+rVV10", "program": "dft", "energy_above_hull_meV_per_atom": 79, "magnetic_order": "none"}, "notes_on_the_results": {"notes": ["Without the coupling, neither edge is a threefold level that lies clear of the other bands, so no split-off energy is given.", "The remaining notes are on the crystal's structure and ground state.", "At its size, the gap in r²SCAN+rVV10 is typically 20 to 40% too narrow, by our tests, and can be under half the real one."]}, "run_times": {"this_property": ["r²SCAN single point (20 atoms, 24 k-points): 17 s on 4 vCPUs (AMD EPYC).", "r²SCAN single point (20 atoms, 90 k-points): 9 s on 16 vCPUs (AMD EPYC).", "r²SCAN single point with band energies, 3 runs (20 atoms, 56 k-points): from 10 s (bands at 22 k-points) to 28 s (bands at 110 k-points) on 16 vCPUs (AMD EPYC), summing to 54 s.", "r²SCAN+SOC single point with band energies (20 atoms, 36 k-points, with a search for the band edges over many further k-points): 33 s on 16 vCPUs (AMD EPYC).", "Together these used 27 vCPU-minutes."]}}